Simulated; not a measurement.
{"formula": "Ba2CaAl2P4", "space_group": "C2/m", "property": "band gap", "method": {"name": "HSE06, without phonons or spin–orbit coupling, but for the values that name the coupling", "program": "dft", "known_error": "In our tests on 150 semiconductors to which it gave 1 to 4 eV, HSE06 missed the measured gap by 0.3 eV on average, and was up to about 1 eV too narrow in ionic ones."}, "notes": ["HSE06's band edges were sought on its k-mesh, at points where the ground state's bands lie at or near their edges, and where its own levels pointed to a narrower gap. So a place that symmetry doesn't fix is usually taken from those bands, and is only rough.", "Coordinates of k are in the reciprocal axes of the conventional cell."], "values": {"band_gap_eV": 1.01, "gap_type": "indirect", "valence_top_at": "near k = (0.93, 0.12, 0)", "conduction_bottom_at": "zone-boundary point k = (1, 0, 0)", "least_direct_gap_eV": 1.08, "least_direct_gap_at": "zone-boundary point k = (1, 0, 0)", "band_gap_with_spin_orbit_eV": 1.0}, "structure": {"cell": {"a": 15.568, "b": 4.015, "c": 7.581, "beta": 109.69}, "sites": [["Ba", "4i", 0.1233, 0, 0.5421], ["Ca", "2a", 0, 0, 0], ["Al", "4i", 0.329, 0, 0.0229], ["P", "4i", 0.2109, 0, 0.1747], ["P", "4i", 0.4723, 0, 0.2469]], "relaxed_in": "r²SCAN+rVV10", "starting_structure": "a calculated one from the Alexandria database"}, "ground_state": {"method": "r²SCAN+rVV10", "program": "dft", "energy_above_hull_meV_per_atom": 6, "band_gap_eV": 0.67, "magnetic_order": "none"}, "notes_on_the_results": {"notes": ["At their nearest, the two edges' k-points lie 0.20 Å⁻¹ apart.", "The gap with spin–orbit coupling is HSE06's, less the 0.01 eV that the coupling takes from the gap in r²SCAN on this structure."]}, "run_times": {"this_property": ["HSE06 single point with band energies (9 atoms, 80 k-points, bands at 4 k-points): 21 s on 16 vCPUs (AMD EPYC).", "r²SCAN single point, 2 runs (9 atoms): 9 s (48 k-points) and 17 s (200 k-points) on 4 vCPUs (AMD EPYC).", "r²SCAN single point with band energies (9 atoms, 108 k-points, bands at 179 k-points): 9 s on 16 vCPUs (AMD EPYC).", "r²SCAN single point with band energies, 2 runs (9 atoms, 108 k-points): 12 s (bands at 37 k-points) and 20 s (bands at 32 k-points) on 4 vCPUs (AMD EPYC).", "r²SCAN+SOC single point with band energies (9 atoms, 80 k-points, with a search for the band edges over many further k-points): 20 s on 16 vCPUs (AMD EPYC).", "Together these used 17 vCPU-minutes.", "Of these, the runs added for a study of the band edges with spin–orbit coupling (methods run: r²SCAN, r²SCAN+SOC) used 12 vCPU-minutes.", "A calculation may also rest on runs that weren't added for it."]}}